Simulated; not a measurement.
{"property": "core-level binding energies and their shifts (XPS)", "surface": "hydroxylated monoclinic HfO₂(-111), with 2.3 terminal OH and 2.3 bridging OH per nm²", "species": "What this step leaves on the surface.", "step": "Co-reactant's ligand exchange, on hydroxylated monoclinic HfO₂(-111), with 2.3 terminal OH and 2.3 bridging OH per nm²: first W(NtBu)₂(NMe₂)₂ binds at O–H and loses NMe₂ as HNMe₂; and in this step H₂O replaces the grafted group's NMe₂ with OH, releasing HNMe₂", "equation": "O–W(NtBu)₂(NMe₂)* + H₂O → O–W(NtBu)₂(OH)* + HNMe₂", "notation": "A star marks what is bound to the surface. The atoms before a grafted atom count the surface's hydrogens that its ligands have taken, and it may be bonded to more. NtBu is tert-butylimido and NMe₂ is dimethylamido.", "molecules": ["W(NtBu)₂(NMe₂)₂, bis(tert-butylimido)bis(dimethylamido)tungsten (BTBMW)", "H₂O, water", "HNMe₂, dimethylamine"], "structure_from": "r²SCAN+rVV10 in our DFT code relaxed it, after a search with a learned potential. In that functional the step's energy is -0.53 eV, where a negative one is downhill. That doesn't show that the step occurs, and the product may have lower forms.", "series": ["Core levels after a step on several surfaces: first W(NtBu)₂(NMe₂)₂ binds at X–H and loses NMe₂ as HNMe₂; and in this step H₂O replaces the grafted group's NMe₂ with OH, releasing HNMe₂, changing the surface"], "slab": "The slab was cut from the bulk crystal, with 3 trilayers, of which the lowest is held. Water was split on it, at places that were sought with the learned potential PET-MAD and ranked in r²SCAN+rVV10. Its back has the same ending, which is held too. Here its cell has 79 O, 36 Hf, 30 H, W, 8 C and 2 N in all, on 1.31 nm², which makes 0.76 of the added species per nm². A terminal OH can lean over to bridge two Hf at almost no change of energy, so an adsorbate can move it. On the like face of ZrO₂ every OH is bridging.", "definition": "A binding energy is the energy that takes one electron out of that atom's core shell, with the other electrons relaxed and the nuclei held, as in the main line of an X-ray photoelectron spectrum (XPS). It counts from the clean face's vacuum level, with the substrate's own lines held where they are on the clean face, as spectra are aligned in practice. A measured spectrum counts from the sample's Fermi level, and so lies several eV lower, so it's the distances between the lines here, the substrate's included, that compare with one. A shift is this line less the other, so that a positive one is a higher binding energy. Its initial-state part is the change in the depth of the shell's Kohn–Sham level without a hole, and its final-state part is the rest, which is negative where the hole is better screened. Satellites, multiplets and vibrations are left out.", "method": "Plane-wave PAW DFT in VASP 6.6.1, in r²SCAN, HSE06 and PBEsol, all on that one structure, with a cutoff of 450 eV, real-space projectors, Gaussian smearing of 0.05 eV, the Γ point, and the Coulomb kernel cut off across the vacuum. The PAW files are O, Hf_sv_GW, H, W_sv_GW, C and N_GW. Each energy is the difference of two self-consistent total energies, with and without the hole (ΔSCF). The hole is spherical and has no spin, and the rest of the core is frozen. The runs have no spin. The electron leaves the slab. Our own classical correction turns the thin slab, with a hole in every cell, into a thick solid with one hole. It treats the hole as a charge in a layered dielectric (after Komsa and Pasquarello, Phys. Rev. Lett. 110, 095505, 2013), whose permittivity is the slab's own answer to a field in r²SCAN. With a hole the bands' fillings are held, with few or no empty bands, so VASP's warnings of too few bands and of their order are expected. The energy is minimised until a step gains under 3 meV, or for at most 16 steps (twice, if those still gain over 30), in PBEsol from the ground state's orbitals, and then in each other functional from the last one's. That aims at the state which grows out of the ground state, though where the hole pulls an empty level down, electrons can drift into it. Charges are Bader's, from critic2, and count the hole's own. They're only a rough guide to a shift, since a hole makes its atom's basin swell, and the border between two atoms of one element moves easily. So a species' gain of Bader electrons overstates what the hole draws from the slab, most of all where its atom is bonded to the surface. A bond here is a distance within about 0.4 Å of the sum of two covalent radii.", "scale": "The calculation gives only differences, so each functional is made to match one measured line of each element, which no shift depends on: W 4f7/2 at 31.4 eV from the Fermi level in tungsten (as given by the X-Ray Data Booklet), with HSE06 made to match r²SCAN on a smaller cell of it; O 1s at 539.9 eV in H2O gas (as given by Ozaki et al., 2016); N 1s at 405.52 eV in NH3 gas (as given by Jana and Herbert, 2023); C 1s at 290.84 eV in CH4 gas (as given by Wang and Chong, 2025); Hf 4f7/2 at 14.2 eV from the Fermi level in hafnium (as given by the X-Ray Data Booklet), with HSE06 made to match r²SCAN on HfCl4 gas instead. ", "known_errors": "Our lab check was on OH, water and small molecules on oxides, half of them on TiO₂. r²SCAN missed 14 measured shifts between two lines of one element in one sample by 0.30 eV on average, or 11% of their mean size (HSE06 by 0.31 eV and PBEsol by 0.29 eV), and by 1.1 at most, and had the right sign in 14 of the 14 of 0.2 eV or more. It missed 4 distances between lines of unlike elements by 0.34 eV on average, or 0.16% (HSE06 by 0.26 eV and PBEsol by 0.53 eV), and by 0.5 at most. That met our own marks. It had no case like this one, with such a species on this sort of substrate, so these values' errors may be larger. A transition metal's own line in a compound is less sure: r²SCAN missed 6 measured shifts of Ti, Cr, Fe and Co between gases by 0.45 eV on average, or 18% (HSE06 by 0.30 eV). The scale of W and Hf is set in a metallic crystal, and carries over to other materials less well. On such scales r²SCAN's binding energies of gases were off from measurements by -0.1 to +0.1 eV for Sn, -1.2 to -0.3 eV for Ti, -1.1 to -0.3 eV for Cr, +0.3 to +0.4 eV for Fe and +0.2 to +0.9 eV for Co (at most 0.3%), and no other element was tested. A distance between such a line and another element's has that error too, and shifts between like compounds should be surer. On the molecules by which we chose the PAW files, r²SCAN's shifts differed on average from those of all-electron PySCF, whose whole core relaxes, by 0.07 eV for W (1%; 4 molecules; 0.03 eV in the final-state part alone), 0.03 eV for O (2%; 8 molecules; 0.05 eV in the final-state part alone), 0.04 eV for N (1%; 8 molecules; 0.02 eV in the final-state part alone), 0.05 eV for C (1%; 10 molecules; 0.03 eV in the final-state part alone) and 0.04 eV for Hf (2%; 3 molecules; 0.25 eV in the final-state part alone). In tests on a few insulators and semiconductors, a line moved by 0.03 eV on average and 0.16 at most with the holes twice as far apart, at the same coverage (21 holes, in PBEsol); by 0.03 eV on average and 0.10 at most with a thicker slab (9 holes, in PBEsol); by 0.01 eV on average and 0.08 at most with a finer k-mesh (15 holes, in PBEsol); by 0.03 eV on average and 0.13 at most with a cutoff of 600 eV and exact projectors (9 holes, in r²SCAN). Between our thin slabs of one compound, the distance of the substrate's own lines from each other varies by up to about 0.4 eV (0.7 in SrTiO₃). No shift of a surface species from a free molecule was checked against measurements, and such a one also has the error of the face's vacuum level. The lines are for this coverage, and include the field of the species in the other cells. In three PBEsol tests outside metals, a quarter of the coverage moved a line by 0.14 to 0.37 eV, or 14 to 27% of the species' change to the vacuum level. A line also depends on its structure: bonds 0.02 Å shorter moved one molecule's Hf 4f by 0.22 eV.", "not_calculated": "The lines of 2 further sorts of atom in or beside the species.", "substrate": {"about": "Its own lines are of a hole on one atom near the clean slab's middle, which is only 5 Å under its outermost atoms, moved by their initial-state shifts to the mean of that element's atoms there.", "binding_energy_eV": {"Hf 4f7/2": {"r²SCAN": 21.33, "HSE06": 21.31, "PBEsol": 20.97}, "O 1s": {"r²SCAN": 535.2, "HSE06": 535.2, "PBEsol": 535.35}}, "standard_deviation_of_those_atoms'_levels_in_r²SCAN_eV": {"Hf": 0.05, "O": 0.21}, "electronic_permittivity_in_the_slab's_middle_in_r²SCAN": 4.5, "change_of_the_vacuum_level_from_the_clean_face's_in_r²SCAN_eV": -0.9}, "lines": [{"line": "W 4f7/2", "atom": "W1", "which_is": "W in C8H19N2OW, bonded to 2 N and O, and to 2 O of the surface", "atoms_like_it_with_itself": 1, "bond_lengths_ang": {"N": [1.75, 1.88], "O": [2.0], "surface O": [1.85, 2.12]}, "height_over_the_clean_face's_outermost_heavy_atom_ang": 0.7, "binding_energy_eV": {"r²SCAN": 39.14, "HSE06": 39.38, "PBEsol": 38.79}, "shifts": [{"from": "free W(NtBu)2(NMe2)2's W bonded to 4 N", "eV": {"r²SCAN": 1.0, "HSE06": 1.07, "PBEsol": 0.92}, "initial-state_part_in_r²SCAN_eV": 1.91, "final-state_part_in_r²SCAN_eV": -0.91}], "in_r²SCAN": {"bader_charge_without_and_with_the_hole_e": [2.62, 2.38], "species'_gain_of_bader_electrons_with_the_hole": 0.41, "correction_for_the_hole's_images_already_included_eV": 2.81}}, {"line": "O 1s", "atom": "O2", "which_is": "O in C8H19N2OW, bonded to H and W, and to Hf of the surface", "atoms_like_it_with_itself": 1, "bond_lengths_ang": {"H": [0.96], "W": [2.0], "surface Hf": [2.29]}, "height_over_the_clean_face's_outermost_heavy_atom_ang": 0.3, "binding_energy_eV": {"r²SCAN": 537.54, "HSE06": 537.58, "PBEsol": 537.53}, "shifts": [{"from": "the substrate's own line", "eV": {"r²SCAN": 2.34, "HSE06": 2.38, "PBEsol": 2.18}, "initial-state_part_in_r²SCAN_eV": 1.49, "final-state_part_in_r²SCAN_eV": 0.85}, {"from": "free H2O's O bonded to 2 H", "eV": {"r²SCAN": -2.35, "HSE06": -2.32, "PBEsol": -2.37}, "initial-state_part_in_r²SCAN_eV": 1.13, "final-state_part_in_r²SCAN_eV": -3.48}], "in_r²SCAN": {"bader_charge_without_and_with_the_hole_e": [-1.25, -0.84], "species'_gain_of_bader_electrons_with_the_hole": 0.22, "correction_for_the_hole's_images_already_included_eV": 2.7}}, {"line": "N 1s", "atom": "N3", "which_is": "N in C8H19N2OW, bonded to C and W, and to Hf of the surface", "atoms_like_it_with_itself": 1, "bond_lengths_ang": {"C": [1.49], "W": [1.88], "surface Hf": [2.32]}, "height_over_the_clean_face's_outermost_heavy_atom_ang": 0.7, "binding_energy_eV": {"r²SCAN": 402.24, "HSE06": 402.37, "PBEsol": 402.43}, "shifts": [{"from": "free W(NtBu)2(NMe2)2's N bonded to C and W", "eV": {"r²SCAN": 0.18, "HSE06": 0.24, "PBEsol": 0.15}, "initial-state_part_in_r²SCAN_eV": 1.11, "final-state_part_in_r²SCAN_eV": -0.93}], "in_r²SCAN": {"bader_charge_without_and_with_the_hole_e": [-1.29, -1.18], "species'_gain_of_bader_electrons_with_the_hole": 0.3, "correction_for_the_hole's_images_already_included_eV": 2.77}}, {"line": "C 1s", "atom": "C4", "which_is": "C in C8H19N2OW, bonded to N and 3 C", "atoms_like_it_with_itself": 2, "bond_lengths_ang": {"N": [1.49], "C": [1.53, 1.53, 1.53]}, "height_over_the_clean_face's_outermost_heavy_atom_ang": 1.9, "binding_energy_eV": {"r²SCAN": 290.96, "HSE06": 291.07, "PBEsol": 291.01}, "shifts": [{"from": "free W(NtBu)2(NMe2)2's C bonded to N and 3 C", "eV": {"r²SCAN": -0.03, "HSE06": -0.01, "PBEsol": -0.09}, "initial-state_part_in_r²SCAN_eV": 0.88, "final-state_part_in_r²SCAN_eV": -0.91}], "in_r²SCAN": {"bader_charge_without_and_with_the_hole_e": [0.39, -0.68], "species'_gain_of_bader_electrons_with_the_hole": 0.18, "range_of_the_like_atoms'_initial-state_shifts_from_this_one_eV": [0.0, 0.31], "correction_for_the_hole's_images_already_included_eV": 2.89}}, {"line": "N 1s", "atom": "N5", "which_is": "N in C8H19N2OW, bonded to C and W", "atoms_like_it_with_itself": 1, "bond_lengths_ang": {"C": [1.43], "W": [1.75]}, "height_over_the_clean_face's_outermost_heavy_atom_ang": 2.4, "binding_energy_eV": {"r²SCAN": 402.59, "HSE06": 402.76, "PBEsol": 402.75}, "shifts": [{"from": "free W(NtBu)2(NMe2)2's N bonded to C and W", "eV": {"r²SCAN": 0.54, "HSE06": 0.63, "PBEsol": 0.48}, "initial-state_part_in_r²SCAN_eV": 1.39, "final-state_part_in_r²SCAN_eV": -0.85}], "in_r²SCAN": {"bader_charge_without_and_with_the_hole_e": [-1.19, -1.09], "species'_gain_of_bader_electrons_with_the_hole": 0.31, "correction_for_the_hole's_images_already_included_eV": 2.82}}, {"line": "C 1s", "atom": "C6", "which_is": "C in C8H19N2OW, bonded to 3 H and C", "atoms_like_it_with_itself": 6, "bond_lengths_ang": {"H": [1.09, 1.09, 1.09], "C": [1.53]}, "height_over_the_clean_face's_outermost_heavy_atom_ang": 3.0, "binding_energy_eV": {"r²SCAN": 289.79, "HSE06": 289.85, "PBEsol": 289.77}, "shifts": [{"from": "free W(NtBu)2(NMe2)2's C bonded to 3 H and C", "eV": {"r²SCAN": -0.06, "HSE06": -0.04, "PBEsol": -0.12}, "initial-state_part_in_r²SCAN_eV": 0.75, "final-state_part_in_r²SCAN_eV": -0.81}], "in_r²SCAN": {"bader_charge_without_and_with_the_hole_e": [-0.02, -1.11], "species'_gain_of_bader_electrons_with_the_hole": 0.17, "range_of_the_like_atoms'_initial-state_shifts_from_this_one_eV": [-0.11, 0.47], "correction_for_the_hole's_images_already_included_eV": 2.98}}, {"line": "Hf 4f7/2", "atom": "Hf7", "which_is": "surface Hf bonded to 6 O, and to O of the species", "atoms_like_it_with_itself": 1, "bond_lengths_ang": {"O": [2.02, 2.08, 2.08, 2.09, 2.21, 2.28], "species O": [2.29]}, "height_over_the_clean_face's_outermost_heavy_atom_ang": -1.9, "binding_energy_eV": {"r²SCAN": 21.28, "HSE06": 21.27, "PBEsol": 20.92}, "shifts": [{"from": "the substrate's own line", "eV": {"r²SCAN": -0.05, "HSE06": -0.04, "PBEsol": -0.06}, "initial-state_part_in_r²SCAN_eV": -0.11, "final-state_part_in_r²SCAN_eV": 0.06}], "in_r²SCAN": {"bader_charge_without_and_with_the_hole_e": [2.65, 2.81], "correction_for_the_hole's_images_already_included_eV": 2.49}}, {"line": "O 1s", "atom": "O8", "which_is": "surface O bonded to 3 Hf, and to W of the species", "atoms_like_it_with_itself": 1, "bond_lengths_ang": {"Hf": [2.21, 2.23, 2.24], "species W": [2.12]}, "height_over_the_clean_face's_outermost_heavy_atom_ang": -1.4, "binding_energy_eV": {"r²SCAN": 535.33, "HSE06": 535.38, "PBEsol": 535.46}, "shifts": [{"from": "the substrate's own line", "eV": {"r²SCAN": 0.12, "HSE06": 0.19, "PBEsol": 0.11}, "initial-state_part_in_r²SCAN_eV": 0.15, "final-state_part_in_r²SCAN_eV": -0.03}], "in_r²SCAN": {"bader_charge_without_and_with_the_hole_e": [-1.34, -0.83], "correction_for_the_hole's_images_already_included_eV": 2.59}}, {"line": "Hf 4f7/2", "atom": "Hf9", "which_is": "surface Hf bonded to 6 O, and to N of the species", "atoms_like_it_with_itself": 1, "bond_lengths_ang": {"O": [2.08, 2.1, 2.16, 2.2, 2.2, 2.24], "species N": [2.32]}, "height_over_the_clean_face's_outermost_heavy_atom_ang": -1.5, "binding_energy_eV": {"r²SCAN": 21.55, "HSE06": 21.56, "PBEsol": 21.18}, "shifts": [{"from": "the substrate's own line", "eV": {"r²SCAN": 0.22, "HSE06": 0.25, "PBEsol": 0.2}, "initial-state_part_in_r²SCAN_eV": 0.26, "final-state_part_in_r²SCAN_eV": -0.04}], "in_r²SCAN": {"bader_charge_without_and_with_the_hole_e": [2.65, 2.77], "correction_for_the_hole's_images_already_included_eV": 2.55}}, {"line": "O 1s", "atom": "O10", "which_is": "surface O bonded to Hf, and to W of the species", "atoms_like_it_with_itself": 1, "bond_lengths_ang": {"Hf": [2.09], "species W": [1.85]}, "hydrogen_bonds": ["accepted from O, 2.12 Å from the H"], "height_over_the_clean_face's_outermost_heavy_atom_ang": 0.0, "binding_energy_eV": {"r²SCAN": 535.41, "HSE06": 535.42, "PBEsol": 535.53}, "shifts": [{"from": "the substrate's own line", "eV": {"r²SCAN": 0.21, "HSE06": 0.23, "PBEsol": 0.18}, "initial-state_part_in_r²SCAN_eV": 0.36, "final-state_part_in_r²SCAN_eV": -0.15}], "in_r²SCAN": {"bader_charge_without_and_with_the_hole_e": [-1.16, -0.72], "correction_for_the_hole's_images_already_included_eV": 2.7}}], "agreement_of_the_functionals": {"shifts_whose_sign_they_agree_on": 8, "shifts_whose_sign_they_disagree_on": 0, "other_shifts_within_0.1_eV_of_zero_in_one_or_more": 3, "their_mean_span": "0.09 eV, or 14% of the shifts' mean size"}, "clean_face's_top_atoms'_binding_energies_in_r²SCAN_eV": ["O bonded to H and Hf, 0.0 Å deep: 535.96", "Hf bonded to 7 O, 1.9 Å deep: 21.28", "Hf bonded to 7 O, 2.2 Å deep: 21.59", "O bonded to H and 2 Hf, 0.6 Å deep: 536.22", "O bonded to 3 Hf, 1.3 Å deep: 534.75", "O bonded to 3 Hf, 1.2 Å deep: 535.15", "Hf bonded to 6 O, 1.9 Å deep: 21.52", "O bonded to 4 Hf, 2.8 Å deep: 535.51", "O bonded to 3 Hf, 2.0 Å deep: 534.75", "O bonded to 3 Hf, 1.7 Å deep: 535.11", "O bonded to 3 Hf, 3.2 Å deep: 535.19"], "structure": {"about": "In Å, with z along the outward normal. The atoms with lines are numbered, and the rest of the species and the slab's nearest atoms follow.", "cell_ang": [[11.87, 0.0, 0.0], [-4.945, 11.033, 0.0], [0.0, 0.0, 27.0]], "atoms": ["W1 0.00 0.00 0.00", "O2 1.16 -1.58 -0.37", "N3 0.83 1.68 0.01", "C4 1.08 2.60 1.16", "N5 -0.38 -0.46 1.65", "C6 1.89 1.87 2.24", "Hf7 0.91 -2.04 -2.60", "O8 0.45 0.06 -2.07", "Hf9 1.41 2.08 -2.20", "O10 -1.71 0.08 -0.70", "C -0.48 -0.45 4.08", "C -0.90 -1.15 2.79", "C -2.43 -1.16 2.67", "C -0.36 -2.59 2.76", "H -0.80 0.59 4.08", "H 0.61 -0.48 4.20", "H -0.92 -0.96 4.94", "H -2.74 -1.66 1.75", "H -2.88 -1.68 3.52", "H -2.81 -0.14 2.64", "H -0.76 -3.16 3.61", "H 0.73 -2.59 2.83", "H -0.67 -3.09 1.84", "C 1.90 3.83 0.75", "C -0.27 3.07 1.71", "H 2.83 3.54 0.25", "H 1.32 4.47 0.09", "H 2.16 4.40 1.65", "H 1.38 0.97 2.57", "H 2.87 1.59 1.85", "H 2.04 2.52 3.10", "H -0.84 3.57 0.92", "H -0.12 3.78 2.53", "H -0.85 2.23 2.08", "H 1.31 -2.25 0.31", "O 0.92 -2.24 -4.61", "O 1.96 -3.83 -2.60", "O 2.77 3.64 -2.32", "O -0.39 -3.50 -1.89", "Hf -1.63 0.47 -2.75", "O 2.91 -1.43 -2.58", "O 2.39 1.14 -3.80", "H -2.67 -1.80 -0.93", "O 0.31 3.92 -1.93", "O -0.37 2.05 -3.49", "O 3.20 1.13 -1.36", "O -1.17 -1.51 -3.37", "H 3.09 0.68 -0.52", "O -3.58 -0.15 -2.66", "Hf 1.56 5.43 -2.64", "H 2.89 -5.44 -0.91", "O -2.72 2.26 -2.51", "O 3.72 -3.78 -0.68", "O -3.18 -2.52 -1.33", "O 2.38 -6.18 -1.30", "H 4.55 -3.84 -0.20", "Hf 3.96 -3.27 -2.64", "H -1.76 -5.09 -0.62", "Hf -2.11 -3.48 -3.01"]}, "run_times": ["the ground state of a slab in VASP, in PBEsol and then r²SCAN and then HSE06, with its answer to a field (156 atoms): 5,392 s on 16 vCPUs (AMD EPYC).", "a core hole of a slab in VASP, in PBEsol and then r²SCAN and then HSE06, 10 runs (156 atoms): 2,016 to 3,423 s each on 16 vCPUs (AMD EPYC, Intel Xeon)."]}